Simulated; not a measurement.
{"formula": "Pr5Ir4Sn10", "space_group": "P4/mbm", "property": "Bader charges", "method": {"name": "r²SCAN, with Bader's analysis of the density", "program": "our DFT code", "known_error": "In our tests on ten compounds of lanthanides with 4f in the core, our DFT code's charge on the lanthanide was 0.03 to 0.08 e higher than VASP's, and no other element's differed by more."}, "notes": ["Sites are numbered by element in the order of the structure's list, and are given only where an element's atoms differ by 0.05 e or more.", "A Bader charge is not an oxidation state: in a salt it's usually smaller, and in an alloy it also counts how the atoms share the space.", "Our own script averages the atoms' charges, and gives any maximum of the density on a bond between two like atoms of a non-metal or metalloid to those atoms.", "Electrons between the atoms, as in an electride, count as an atom's unless the density has a maximum there.", "The values leave out spin–orbit coupling.", "The remaining notes are on the crystal's structure and ground state.", "Pr is calculated as trivalent, with its 4f electrons held in the core, so their moment and levels are left out. Its PAW file is pslibrary's, regenerated with an added f projector that was set by agreement with VASP.", "The ground state's values with spin–orbit coupling are our DFT code's without it, plus the changes that VASP finds in r²SCAN, since our DFT code can't add it with our PAW files that hold 4f electrons in the core."], "values": {"mean_charges_e": {"Pr": 1.5, "Ir": -1.48, "Sn": -0.16}, "charges_of_unlike_sites_e": {"Pr1": 1.49, "Pr2": 1.53, "Pr3": 1.47, "Sn1": -0.47, "Sn2": -0.16, "Sn3": 0.0}, "mean_basin_volumes_Å3": {"Pr": 22.0, "Ir": 25.7, "Sn": 25.3}}, "structure": {"cell": {"a": 14.115, "c": 4.681}, "sites": [["Pr", "2a", 0, 0, 0], ["Pr", "4h", 0.1114, 0.6114, 0.5], ["Pr", "4h", 0.3232, 0.8232, 0.5], ["Ir", "8i", 0.0269, 0.2454, 0], ["Sn", "4g", 0.4294, 0.9294, 0], ["Sn", "8i", 0.1553, 0.8014, 0], ["Sn", "8j", 0.0031, 0.1632, 0.5]], "relaxed_in": "r²SCAN", "starting_structure": "a calculated one from the Materials Project"}, "ground_state": {"method": "r²SCAN", "program": "our DFT code", "energy_above_hull_meV_per_atom": 0, "magnetic_order_without_4f_moments": "none"}, "run_times": {"this_property": ["Our DFT code, r²SCAN single point with Bader charges (38 atoms, 108 k-points): 60 s on 16 vCPUs (AMD EPYC)."]}}